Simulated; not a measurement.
{"formula": "CaAu6Ge2", "space_group": "P4/mmm", "property": "relaxed structure and formation energy", "method": {"name": "r²SCAN", "program": "dft", "known_error": "On alloys and other crystals with few anions or none in our tests, it missed measured formation enthalpies by 0.05 eV per atom and volumes by 1.5% on average. Its competing phases and elements may have used any of our builds. Put on one zero, their energies agreed within 0.13 meV per atom in nine of ten, but about one magnetic run in fifty ended in another state."}, "notes": ["A learned potential took the relaxation's first steps, and DFT finished it. No distortion of lower symmetry was looked for, except any that an order of spins or orbitals brings, so the crystal may be unstable against one.", "The values with spin–orbit coupling rest on a further run, with no atom moved. All the others leave it out.", "The hull is built from a list of measured and predicted phases of these elements, in the same method. Most of those were relaxed by a learned potential and then loosely by DFT, which in a few left the potential's cell as it was.", "In our tests the cohesive energies of 22 transition metals missed by 0.4 eV per atom on average, and a compound carries its elements' errors in proportion.", "The states at the Fermi level are averaged over about 0.1 eV.", "A label such as Au1 counts that element's sites, in the structure's order.", "The formation energy is relative to fcc Ca, fcc Au and diamond Ge.", "Our list of phases has no other structure of this formula, so none was compared."], "structure": {"cell": {"a": 4.482, "c": 8.595}, "sites": [["Ca", "1a", 0, 0, 0], ["Au", "1b", 0, 0, 0.5], ["Au", "1d", 0.5, 0.5, 0.5], ["Au", "4i", 0, 0.5, 0.2837], ["Ge", "2h", 0.5, 0.5, 0.1424]], "relaxed_in": "r²SCAN", "before_relaxation": {"source": "a calculated one from the Alexandria database", "space_group": "P4/mmm", "cell": {"a": 4.561, "c": 8.603}, "sites": [["Ca", "1a", 0, 0, 0], ["Au", "1b", 0, 0, 0.5], ["Au", "1d", 0.5, 0.5, 0.5], ["Au", "4i", 0, 0.5, 0.2835], ["Ge", "2h", 0.5, 0.5, 0.1442]]}}, "values": {"formation_energy_eV_per_atom": -0.256, "energy_above_hull_meV_per_atom": 46, "cohesive_energy_eV_per_atom": 3.63, "band_gap_eV": 0.0, "states_at_fermi_level_per_eV_per_atom": 0.29, "unenhanced_sommerfeld_coefficient_mJ_per_K2_per_mol_of_atoms": 0.69, "density_g_per_cm3": 13.15, "volume_Å3_per_atom": 19.18, "magnetic_order": "none", "formation_energy_with_spin_orbit_eV_per_atom": -0.257, "band_gap_with_spin_orbit_eV": 0.0, "states_at_fermi_level_with_spin_orbit_per_eV_per_atom": 0.3, "dimensions_of_bonding": 3, "is_polar": false, "nearest_neighbours_Å": {"Ge–Ge": 2.45, "Au–Ge": 2.55, "Au–Au": 2.91, "Ca–Au": 3.31}, "neighbours": {"Ca": "8 Au at 3.31 Å and 8 Ge at 3.40 Å", "Au1": "12 Au (8 at 2.91 and 4 at 3.17 Å) [cuboctahedron]", "Au2": "12 Au (8 at 2.91 and 4 at 3.17 Å) and 2 Ge at 3.07 Å", "Au3": "2 Ge at 2.55 Å (123° apart), 8 Au (4 at 2.91 and 4 at 3.17 Å) and 2 Ca at 3.31 Å", "Ge": "1 Ge at 2.45 Å, 5 Au (4 at 2.55 and 1 at 3.07 Å) and 4 Ca at 3.40 Å"}, "lowest_mixture_of_other_formulas": [{"formula": "CaAu6", "space_group": "C2/c", "share_of_atoms": 0.778, "formation_energy_eV_per_atom": -0.388, "structure_is_from": "OQMD"}, {"formula": "Ge", "share_of_atoms": 0.222}], "energy_above_that_mixture_meV_per_atom": 46}, "notes_on_the_results": {"notes": ["The relaxed crystal is itself among the listed phases, one from Alexandria.", "No lower state came from starting with parallel spins."]}, "run_times": {"relaxation_and_ground_state": ["The learned potential PET-MAD, first guess at the structure, which DFT may not use (9 atoms): 10 s on 4 vCPUs (AMD EPYC).", "r²SCAN single point, 5 runs (9 atoms): from 8 s (192 k-points, light settings) to 18 s (512 k-points) on 4 vCPUs (AMD EPYC), summing to 63 s.", "r²SCAN relaxation (9 atoms, 192 k-points, 6 steps): 20 s on 4 vCPUs (AMD EPYC).", "r²SCAN single point with band energies (9 atoms, 294 k-points, bands at 144 k-points): 9 s on 16 vCPUs (AMD EPYC).", "r²SCAN single point with density of states (9 atoms, 128 k-points, 1,024-point k-mesh for the density of states): 24 s on 4 vCPUs (AMD EPYC).", "r²SCAN+SOC single point with density of states (9 atoms, 128 k-points, 1,024-point k-mesh for the density of states): 24 s on 16 vCPUs (AMD EPYC).", "Together these used 17 vCPU-minutes."]}}